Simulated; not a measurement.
{"formula": "W3B2", "space_group": "Immm", "property": "plasma frequency and Fermi velocity", "method": {"name": "r²SCAN", "program": "The DFT code and BoltzTraP2 26.3.1", "known_error": "In our tests on 28 metals, its plasma frequencies missed the measured ones by 13% in the median and were mostly too high, most of all in the magnets Fe and FeSn, at 1.7 and 2.6 times the measured."}, "notes": ["BoltzTraP2 interpolated the bands from 1513 irreducible k-points. The sums over the Fermi surface are at 300 K, without spin–orbit coupling. The plasma frequency is Drude's, unscreened. All electrons are taken to have one mean free path λ, which isn't calculated. Correlations that make electrons heavier are left out."], "caution": "The crystal's structure or ground state is in some doubt; see the notes after the results.", "values": {"plasma_frequency_eV": 4.78, "rms_fermi_velocity_1e5_m_per_s": 5.31, "resistivity_times_mean_free_path_1e-16_ohm_m2": 12.1, "lowest_plasma_frequency_eV": 4.22, "highest_plasma_frequency_eV": 5.42, "resistivity_times_mean_free_path_along_best_axis_1e-16_ohm_m2": 9.56, "resistivity_times_mean_free_path_along_worst_axis_1e-16_ohm_m2": 14.8}, "structure": {"cell": {"a": 3.122, "b": 4.92, "c": 7.585}, "sites": [["W", "2a", 0, 0, 0], ["W", "4j", 0.5, 0, 0.3009], ["B", "4h", 0, 0.1766, 0.5]], "relaxed_in": "r²SCAN", "starting_structure": "a calculated one from the Alexandria database"}, "ground_state": {"method": "r²SCAN", "program": "dft", "energy_above_hull_meV_per_atom": 110, "magnetic_order": "none"}, "notes_on_the_results": {"notes": ["The plasma frequency is 5.42 eV along b, 4.63 along a and 4.22 along c, with a root mean square of 4.78. On their own k-mesh, these sums have 0.36 states per eV and atom at the Fermi level.", "The resistivity times λ is 9.56 × 10⁻¹⁶ Ω m² along b, 13.2 along a and 14.8 along c, with a harmonic mean of 12.1.", "The remaining notes are on the crystal's structure and ground state.", "Another structure of this formula, one built by analogy with a form of Mo₃B₂, in space group P4/mbm, lies 76 meV per atom below the crystal."]}, "run_times": {"this_property": ["r²SCAN single point with band energies, 4 runs (5 atoms, 864 k-points): from 11 s (bands at 221 k-points) to 15 s (bands at 537 k-points) on 4 vCPUs (AMD EPYC), summing to 52 s.", "r²SCAN single point with band energies (5 atoms, 864 k-points, bands at 1,513 k-points): 10 s on 16 vCPUs (AMD EPYC).", "BoltzTraP2, band interpolation and Boltzmann transport, 3 runs (5 atoms, 5 bands): from 11 s (221 irreducible k-points) to 24 s (1,513 irreducible k-points) on 4 vCPUs (AMD EPYC), summing to 48 s.", "Together these used 9.3 vCPU-minutes."]}}